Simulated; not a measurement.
{"series": "The residual resistivity of Ir (fcc) with Re on sites of Ir", "what_changes": "their number", "about": "These values are gathered from the members' own records, and the series may have further members that aren't given here. A pair of members is compared in the methods that have both. The methods disagree on it if two put it in opposite orders, each by more than any stated margin, and it's otherwise too close to tell if one is within that margin. Signs are counted likewise. A percentage is null where the mean size is within the margin. Agreement between methods doesn't show that they're right.", "quantities": [{"quantity": "the residual resistivity, in µΩ·cm", "methods_and_checks": ["The Kubo–Greenwood formula on plane-wave DFT in VASP, with our own extrapolation from an added scattering rate η to none, in three random supercells of about 200 sites, with their atoms at rest after relaxations by a learned potential and then PBEsol. The cells' scatter leaves a value unsure by several per cent or more, in all the methods alike, so close members' order is unsure. We didn't calculate whether a crystal would hold so much disorder. We compared about 680 of our results with about 3 defects for each 100 sites, in PBEsol, with the dilute limit by another method and program, which they needn't match exactly. In hosts with ample carriers, about 530 defects with no spin gave a median of 0.99 times that limit, with four fifths between 0.78 and 1.22 times, and all between 0.3 and 2.5. Another 70 weak scatterers, whose limit is under 5 µΩ·cm, gave 0.8 to 2.3 times, and 34 that were run with spin 0.2 to 1.9. In semimetals and other hosts with few carriers, 46 gave 0.1 to 3.3 times. That leaves out the cases that we call unresolved and ten whose guests lay in another place, and no larger amount was compared. The functionals share these errors, so their spread is no bound on them. This method narrowly passed its lab check on crystals. r²SCAN (or PBEsol, for three with moments) was off by a factor of 1.32 on average, where our limit for passing is 1.35, against the measured residual resistivities of 21 crystals with 2 to 26% of vacancies or solutes. It gave 0.6 to 1.3 times the measured value, but 3.5 times for one nitride whose perfect crystal is unstable. It put in the right order all ten pairs that differ only in amount, and whose measured values differ by over 20%. None had interstitials or exchanged atoms, and none was of NiAl, TiN, Ru, Mo, Rh or Ir."], "members": [{"member": "2.9 for each 100 of all its sites", "note": "Spin–orbit coupling, which these values lack, raised the resistivity of a lone defect of their sort by 25% in our other runs.", "r²SCAN": 4.0, "PBEsol": 3.7, "LDA": 3.6}, {"member": "12.0 for each 100 of all its sites", "note": "Spin–orbit coupling, which these values lack, raised the resistivity of a lone defect of their sort by 25% in our other runs.", "r²SCAN": 15.9, "PBEsol": 14.5, "LDA": 14.5}], "agreement": {"margin": 2.0, "all methods": {"on_each_member's_sign": {"agree": 2, "disagree": 0}, "on_each_pair's_order": {"agree": 1, "disagree": 0}}, "PBEsol against r²SCAN": {"on_each_member's_sign": {"agree": 2, "disagree": 0}, "on_each_pair's_order": {"agree": 1, "disagree": 0}, "mean_difference": -0.85, "mean_absolute_difference_as_percent_of_the_mean_size": 8.5, "mean_absolute_difference_in_changes_between_members_as_percent_of_their_mean_size": 9.2}, "LDA against r²SCAN": {"on_each_member's_sign": {"agree": 2, "disagree": 0}, "on_each_pair's_order": {"agree": 1, "disagree": 0}, "mean_difference": -0.9, "mean_absolute_difference_as_percent_of_the_mean_size": 9.0, "mean_absolute_difference_in_changes_between_members_as_percent_of_their_mean_size": 8.4}}}]}